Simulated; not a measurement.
{"film": "amorphous In–Ga–Zn oxide (In:Ga:Zn = 3:1:2)", "defect": "one added H", "series": "Added H atoms in amorphous In–Ga–Zn oxide (In:Ga:Zn = 3:1:2), from site to site", "method": "Plane-wave PAW DFT in our DFT code, at the one k-point (¼, ¼, ¼) and at the film's own fixed lattice. r²SCAN found the structures, with the middle of a smooth cutoff at 330 eV in the searches and then at 540 eV. HSE06, DD-PBE0 and HISS are single points at those structures, at 510 eV. DD-PBE0 has 1/ε∞ = 0.26 of exact exchange, by the film's calculated ε∞, and HISS is a double range-separated hybrid. An even number of electrons was relaxed without spin, and then tested for a lower magnetic state in r²SCAN, but in the hybrids only at saddles with a narrow gap. \"HSE06, relaxed\" is no single point, but has each structure converged again in HSE06. At each charge DFT relaxed starting structures about the site, and for a full shell that stayed there a learned potential proposed more. The lowest form at the site was taken, which needn't be the lowest in the cell. Where hops were searched, it then settled, step by step, into any lower minimum that it reaches with its electrons kept, either over less than 0.2 eV or, if that minimum is no hop away, by a way no higher than its lowest hop. Values are for the settled form unless they say otherwise. H was searched throughout one sphere, of radius 3.5 Å about an O, so its forms lie at different places. At +1 it's a hydroxyl. At −1 it was searched as H⁻ on metal, and separately as a hydroxyl beside two electrons that metals trap within 4.2 Å of the H, and a level takes the lower of those in each method unless it says otherwise. That second search mostly began by drawing two metals together as the O between them made way. It had no learned potential, hops or settling, so how fast its form arises is unknown, and charge 0 wasn't started from it. A formation energy has the Fermi level at the conduction edge, counts O from ½O₂ and H from ½H₂ at rest, and has Kumagai and Oba's correction for a charge's images. A level (q/q′) is the Fermi level at which those charges tie. Levels are counted from the same method's conduction edge in the perfect cell, with its atoms at rest, so a negative one is in the gap and a positive one in the band. That edge is at Γ, from a 2×2×2 mesh. Electrons that spread over more than a quarter of the atoms are the band's, and give no value. Atoms' shares and charges, lengths and harmonic wavenumbers are r²SCAN's. A free energy adds the ideal gas and three modes for each atom that comes or goes, and no other change in the film's vibrations or edges. To see whether the glass itself had relaxed, each full shell's form was undone, with any missing O put back in the best of up to 25 holes. A form one hop away wasn't, and may include such a gain. It's the end of one of the lowest few hops, and others may end lower. In, Ga and Zn count as bonded to O within 2.65, 2.35 and 2.5 Å, and to H within 2.45, 2.2 and 2.25. A bond to O is broken or made if it passes that by 0.15 Å on both sides. Coordinates are in Å from the O, the vacant site, the H or the middle of two H.", "film's_making": "The film is modelled by 7 cubic, periodic and stoichiometric cells of 168 atoms, with no surface and no hydrogen of their own. A learned potential cooled each from a melt, at 10 K/ps from 1,900 to 700 K, at no pressure. 1 more of this film's cells was dropped for beginning to crystallise. r²SCAN relaxed the cells to zero pressure, though a cube keeps a shear stress of about 1 GPa, and aged them: it put a vacancy (neutral, and +2) or a proton at each O, or a hydride beside each metal atom, relaxed, undid that and relaxed again, and kept any form that was over 0.04 eV lower with no O–O or metal–metal bond. A wider search can still find lower ones. A sputtered or ALD film isn't made so, and its structure may differ.", "known_errors": "At 34 sites r²SCAN's search was repeated with twice the effort and another seed. Of their 60 forms, 49 kept their energy within 0.05 eV. Seven came out lower, by up to 0.4 eV (about 30% of r²SCAN's gap), and four higher, by up to 0.75. Forms in five compositions were relaxed again in cells eight times as large, in r²SCAN at the lower cutoff and with no new search. Some bare vacancies then gave their electrons to the band, and fell by 0.4 to 1.5 eV (30% of r²SCAN's gap or more), so the small cell can hold forms that a film wouldn't. They were all three neutral ones whose filled level lay within 0.3 eV of the conduction edge, three of 13 from there to 0.7, and seven of nine at +1 within 0.6, but none of 13 deeper forms. With electrons kept at the defect, 39 levels moved by 0.05 eV (root mean square; 4% of that gap), and 81 formation energies by 0.06, but 20 others, in which more than five atoms move over 0.5 Å, by 0.18 (15%). At the same structures, 16 r²SCAN levels differed in VASP by 0.04 eV, and 40 formation energies by 0.07 (root mean squares; 3 and 5% of the gap). From each method's conduction edge, 29 levels lay on average 0.57 eV higher in r²SCAN than in the RPA with G₀W₀'s edge, and 0.40 higher in HSE06 (19 and 14% of G₀W₀'s gap). DD-PBE0's and HISS's differed from the RPA's by 2 and 5% of it (root mean squares), though their gaps are 17% wider. Those tests were made before the hydroxyl was searched at −1. With about twice the starts its energy stayed within 0.05 eV at 17 of 24 sites, fell at six, by up to 0.3 eV (about 25% of r²SCAN's gap), and rose at one, by 0.4. A site then also starts from the whole cell's other minima, which lowered about one in eight, by a median of 0.3 eV and up to 1.2. Others may be missed by as much. In cells eight times as large, 20 forms with two electrons trapped beside one H were relaxed again too. Five of the nine whose filled level lay over r²SCAN's conduction edge or within 0.3 eV of it gave them to the band, but none of 11 deeper ones. With their electrons kept, their levels moved by 0.05 eV (root mean square; 3% of r²SCAN's gap). With the hydroxyl, 13 r²SCAN levels differed in VASP by 0.02 eV (2% of the gap), and 11 lay on average 0.57 eV over the RPA's, HSE06's 0.36 over, DD-PBE0's 0.04 under and HISS's 0.06 over (19, 12, 1 and 2% of G₀W₀'s gap). The correction for images puts its whole charge at the H, which by a model of two point charges lowers its level by about 0.02 eV.", "lab_check": "We found no measured thermodynamic level or formation energy of this defect in an amorphous film, so those and their trends with composition are unchecked. r²SCAN and HSE06 make H a shallow donor in crystalline ZnO, In₂O₃ and β-Ga₂O₃, as H or muonium is observed to be, while DD-PBE0 and HISS put its (+1/−1) level 0.3 eV under β-Ga₂O₃'s conduction edge. In dense amorphous InGaZnO₄ each method makes the lowest H⁺ stabler than the lowest H⁻ up to the conduction edge, in all eight cells, and in HSE06 no neutral atom was stable at any of 58 sites, as measured carriers and muons imply. A hydroxyl beside two trapped electrons, which was searched after that check, is stabler than the cell's lowest H⁺ at the edge in one of them in DD-PBE0 and HISS, and in none in r²SCAN or HSE06. With no bar set, H⁻'s filled level there (at the 50 or so sites where it stood out from the valence band) was on average 27% shallower in HSE06 than a measured state that grows with H but may be OH's, and 3 to 6% deeper in HISS and DD-PBE0. Five of hydrogen's harmonic wavenumbers in crystalline ZnO and In₂O₃ were 5.3% from measured ones in r²SCAN (root mean square, with the stretches' anharmonicity taken out), which just misses our bar of 5%. HSE06's gap of amorphous InGaZnO₄ is 21% under measured ones, and DD-PBE0's and HISS's are 8 to 9% over.", "cell": {"atoms": "In36 Ga12 Zn24 O96", "side_Å": 13.01, "film's_density_g/cm³": 6.19}, "site": "cell 5, site 165, an O that was chosen at random, apart from its cell's others", "cell's_gap_eV": {"r²SCAN": 1.22, "HSE06": 2.31, "DD-PBE0": 3.1, "HISS": 3.22, "HSE06, relaxed": 2.38}, "calculated_static_permittivity_in_the_correction": 13.9, "charges": [{"charge": "+1", "starting_structures": "56, of which 8 went to another place or bonding", "hydrogen_is": "a hydroxyl", "hydrogen": [{"nearest_O_Å": 0.987, "next_O_Å": 1.75, "between_those_O_Å": 2.71, "nearest_O's_metals": "Zn at 2.01 Å (4 O), Ga at 2.04 Å (5 O), Zn at 2.23 Å (5 O)", "Bader_charge_e": 0.61}], "from_the_chosen_site_Å": 3.14, "film's_change": {"furthest_move": "O by 0.88 Å", "move_over_0.5_Å": "4 O, 1 Ga and 1 Zn", "bonds_broken": "3 In–O, 1 Ga–O and 1 Zn–O", "bonds_made": "4 In–O, 2 Ga–O and 2 Zn–O"}, "atoms_within_3.5_Å_xyz": "H 0.00 0.00 0.00; O 0.52 0.84 -0.02; O -1.27 -1.19 -0.21; In -2.11 -0.11 1.35; Zn 2.36 0.49 -0.74; Zn -0.05 1.42 -2.10; Ga 0.37 2.16 1.53; O -0.79 1.02 2.46; O -0.72 -0.45 -2.77; O -0.33 -2.15 2.00; Ga -0.60 -2.89 0.29; O 2.52 -1.60 0.82; Ga 1.46 -1.75 2.35; O 0.51 -2.98 -1.39; O 1.86 2.15 -1.84; O 2.56 -0.90 -2.09; In -2.52 -1.47 -1.82", "H's_wavenumbers_cm⁻¹": [3270, 1152, 814], "formation_energy_eV": {"r²SCAN": -1.2, "HSE06": -0.98, "DD-PBE0": -0.64, "HISS": -0.52, "HSE06, relaxed": -0.94}, "of_which_the_images'_correction_in_r²SCAN_eV": 0.08, "a_lower_form_one_hop_away": {"hop": "the proton moves to another O", "barrier_in_r²SCAN_eV": 0.5, "formation_energy_eV": {"r²SCAN": -1.24, "HSE06": -0.97, "DD-PBE0": -0.63, "HISS": -0.5}}}, {"charge": "0", "searched_without": "any start from the hydroxyl beside trapped electrons, which with one electron may be a form too, and the lowest", "starting_structures": "2, of which 2 gave electrons to the conduction band", "no_form": "r²SCAN found none here, and the hybrids weren't tried."}, {"charge": "−1", "searched_as": "H⁻ on metal", "starting_structures": "45, of which 2 went to another place or bonding and 11 gave electrons to the conduction band", "hydrogen_is": "H on metal", "hydrogen": [{"nearest_O_Å": 2.503, "its_metals": "Zn at 1.66 Å (4 O), In at 1.98 Å (4 O)", "Bader_charge_e": -0.42}], "from_the_chosen_site_Å": 3.16, "film's_change": {"furthest_move": "O by 1.56 Å", "move_over_0.5_Å": "3 O", "bonds_broken": "1 In–O", "bonds_made": "2 In–O and 2 Zn–O"}, "atoms_within_3.5_Å_xyz": "H 0.00 0.00 0.00; Zn -1.12 1.15 -0.41; In 0.11 -1.25 -1.54; O -0.35 0.60 -2.41; O 0.13 -2.60 0.16; O 0.88 -0.17 2.46; O -1.13 2.04 1.55; Ga 0.51 1.66 2.31; Zn 1.36 -1.91 1.71; O -3.00 0.40 -0.66; Zn 1.39 1.54 -2.48; O 2.06 2.17 1.46; O 2.82 0.38 -2.00; O -1.61 2.86 -1.18", "H's_wavenumbers_cm⁻¹": [1403, 1112, 485], "highest_filled_Kohn–Sham_level_with_over_8%_on_H,_where_near_or_over_the_valence_edge_eV": {"r²SCAN": -0.99, "HSE06": -1.97, "DD-PBE0": -2.75, "HISS": -2.78, "HSE06, relaxed": -2.02}, "formation_energy_eV": {"r²SCAN": 1.0, "HSE06": 1.04, "DD-PBE0": 0.7, "HISS": 0.9, "HSE06, relaxed": 1.01}, "of_which_the_images'_correction_in_r²SCAN_eV": 0.06, "a_lower_form_one_hop_away": {"hop": "from H on metal to a hydroxyl", "barrier_in_r²SCAN_eV": 1.51, "formation_energy_eV": {"r²SCAN": 0.93, "HSE06": 0.91, "DD-PBE0": 0.58, "HISS": 0.88, "HSE06, relaxed": 0.87}}, "to_add_for_a_free_energy_eV": {"for its H, against 0.05 bar of H₂": {"100 °C": 0.3}}}, {"charge": "−1", "searched_as": "a hydroxyl beside two trapped electrons", "starting_structures": "100, of which 48 gave electrons to the conduction band, 3 trapped their charge elsewhere in the film and 9 went to another place or bonding", "hydrogen_is": "a hydroxyl", "hydrogen": [{"nearest_O_Å": 0.978, "next_O_Å": 1.82, "between_those_O_Å": 2.75, "nearest_O's_metals": "Zn at 2.00 Å (4 O), In at 2.10 Å (5 O), Zn at 2.47 Å (4 O)", "Bader_charge_e": 0.6}], "trapped_electrons": {"of_the_highest_filled_level": "In with 3 O has 24% (and gains 0.73 e), Zn with 4 O has 17% (and gains 0.31 e)", "closest_of_those_metals": "In–Zn at 2.57 Å, against 3.27 in the perfect film"}, "from_the_chosen_site_Å": 3.32, "film's_change": {"furthest_move": "O by 1.96 Å", "move_over_0.5_Å": "6 O, 2 In and 2 Zn", "bonds_broken": "1 In–O and 2 Zn–O", "bonds_made": "2 In–O, 1 Ga–O and 1 Zn–O"}, "atoms_within_3.5_Å_xyz": "H 0.00 0.00 0.00; O 0.28 0.92 0.16; O -0.75 -1.62 0.36; In 0.63 -1.05 2.06; O 1.30 -1.23 -1.63; In -0.51 1.90 -1.52; Ga -0.35 -2.11 -1.39; Zn 2.16 1.61 0.17; Zn -0.60 1.16 2.46; O -2.37 1.32 -0.70; In -2.61 -1.38 1.25; O 2.37 -1.92 1.16; O -1.77 -1.44 -2.48; O -2.54 0.56 2.17; O 1.54 2.71 -1.44", "H's_wavenumbers_cm⁻¹": [3438, 1159, 601], "trapped_electrons'_Kohn–Sham_level_eV": {"r²SCAN": -0.42, "HSE06": -1.02, "DD-PBE0": -1.75, "HISS": -1.54, "HSE06, relaxed": -1.09}, "formation_energy_eV": {"r²SCAN": 0.83, "HSE06": 0.81, "DD-PBE0": 0.48, "HISS": 0.78, "HSE06, relaxed": 0.76}, "of_which_the_images'_correction_in_r²SCAN_eV": 0.09, "relaxed_at_+1,_in_r²SCAN_at_the_lower_cutoff": {"over_the_form_given_at_+1_eV": 0.79, "film's_furthest_atom_from_its_first_place_Å": 0.88}}], "level_(+1/−1)_from_the_conduction_edge_eV": {"r²SCAN": 1.01, "HSE06": 0.9, "DD-PBE0": 0.56, "HISS": 0.65, "HSE06, relaxed": 0.85}, "that_level_with_each_form_at_−1_eV": {"searched as H⁻ on metal": {"r²SCAN": 1.1, "HSE06": 1.01, "DD-PBE0": 0.67, "HISS": 0.71, "HSE06, relaxed": 0.97}, "searched as a hydroxyl beside two trapped electrons": {"r²SCAN": 1.01, "HSE06": 0.9, "DD-PBE0": 0.56, "HISS": 0.65, "HSE06, relaxed": 0.85}}, "that_level_with_the_lower_forms_one_hop_away_eV": {"r²SCAN": 1.04, "HSE06": 0.89, "DD-PBE0": 0.56, "HISS": 0.64}, "stable_charge_at_the_conduction_edge,_before_any_hop": {"r²SCAN": "+1", "HSE06": "+1", "DD-PBE0": "+1", "HISS": "+1", "HSE06, relaxed": "+1"}, "those_methods_agree_on_it": true, "note_on_the_runs": "A run of rough relaxations has up to four, with the time of all and the steps of the longest.", "run_times": ["rough r²SCAN relaxations of a search, in our DFT code, 33 runs (168 to 169 atoms): 51 to 608 s each on 8 vCPUs (AMD EPYC).", "relaxations with a learned potential, and not DFT, 2 runs (169 atoms): 3 to 6 s each on one shared H100.", "r²SCAN relaxation and single point, in our DFT code, 6 runs (168 to 169 atoms): 189 to 277 s each on 8 vCPUs (AMD EPYC).", "single points in HSE06, DD-PBE0, HISS, with the search for lower states, in our DFT code, 3 runs (168 to 169 atoms): 46 to 51 s each on one H200.", "HSE06 relaxation and single point, in our DFT code, 3 runs (168 to 169 atoms): 25 to 30 s each on one H200.", "r²SCAN force constants by finite differences, in our DFT code, 3 runs (169 atoms): 241 to 459 s each on 8 vCPUs (AMD EPYC).", "the molecule H₂ in each method, in our DFT code (2 atoms): 46 s on one H200.", "rough r²SCAN relaxations of a search, in our DFT code, 27 runs (168 to 169 atoms): 143 to 2,189 s each on 4 vCPUs (AMD EPYC, Intel Xeon).", "single points in HSE06, DD-PBE0, HISS, with the search for lower states, in our DFT code (169 atoms): 70 s on one H100.", "HSE06 relaxation and single point, in our DFT code (169 atoms): 27 s on one H100.", "single points in r²SCAN, HSE06, DD-PBE0, HISS, with the search for lower states, in our DFT code (168 atoms): 123 s on one H200.", "single points in HSE06, with the search for lower states, in our DFT code (168 atoms): 37 s on one H200."]}